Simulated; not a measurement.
{"formula": "Sr2Au3Zn", "space_group": "Fmmm", "property": "plasma frequency and Fermi velocity", "method": {"name": "r²SCAN", "program": "The DFT code and BoltzTraP2 26.3.1", "known_error": "In our tests on 28 metals, its plasma frequencies missed the measured ones by 13% in the median and were mostly too high, most of all in the magnets Fe and FeSn, at 1.7 and 2.6 times the measured."}, "notes": ["BoltzTraP2 interpolated the bands from 2116 irreducible k-points. The sums over the Fermi surface are at 300 K, without spin–orbit coupling. The plasma frequency is Drude's, unscreened. All electrons are taken to have one mean free path λ, which isn't calculated. Correlations that make electrons heavier are left out."], "structure": {"cell": {"a": 8.078, "b": 9.311, "c": 16.083}, "sites": [["Sr", "8f", 0.25, 0.25, 0.25], ["Sr", "8g", 0.2442, 0, 0], ["Au", "8i", 0, 0, 0.1736], ["Au", "16m", 0, 0.2383, 0.4132], ["Zn", "8i", 0, 0, 0.3334]], "relaxed_in": "r²SCAN", "starting_structure": "a calculated one from the Alexandria database"}, "values": {"plasma_frequency_eV": 5.0, "rms_fermi_velocity_1e5_m_per_s": 6.99, "resistivity_times_mean_free_path_1e-16_ohm_m2": 15.0, "lowest_plasma_frequency_eV": 4.08, "highest_plasma_frequency_eV": 5.42, "resistivity_times_mean_free_path_along_best_axis_1e-16_ohm_m2": 13.0, "resistivity_times_mean_free_path_along_worst_axis_1e-16_ohm_m2": 21.3}, "ground_state": {"method": "r²SCAN", "program": "dft", "energy_above_hull_meV_per_atom": 1, "magnetic_order": "none"}, "notes_on_the_results": {"notes": ["The plasma frequency is 5.42 eV along c, 5.39 along b and 4.08 along a, with a root mean square of 5.00. On their own k-mesh, these sums have 0.49 states per eV and atom at the Fermi level.", "The resistivity times λ is 13.0 × 10⁻¹⁶ Ω m² along c, 13.1 along b and 21.3 along a, with a harmonic mean of 15.0."]}, "run_times": {"this_property": ["r²SCAN single point with band energies, 11 runs (12 atoms, 189 k-points): from 10 s (bands at 54 k-points) to 46 s (bands at 705 k-points) on 16 vCPUs (AMD EPYC), summing to 6.4 min.", "BoltzTraP2, band interpolation and Boltzmann transport, 5 runs (12 atoms, 5 bands): from 4 s (54 irreducible k-points) to 26 s (2,116 irreducible k-points) on 4 vCPUs (AMD EPYC), summing to 51 s.", "Together these used 1.8 vCPU-hours."]}}